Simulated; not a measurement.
{"material": "amorphous Mg₂Y₂O₅ on InGaAs₂", "family": "amorphous insulators on silicon, germanium and other cubic channels", "design": {"channel": "InGaAs2", "host": "Y", "guest": "Mg", "share": 0.5, "nitrogen": 0}, "what": "one periodic stack of amorphous Mg₂Y₂O₅ and InGaAs₂(001), with two interfaces", "formula": "Ga24In24Mg34Y34As40O97", "method": "A stack is periodic, with two abrupt interfaces on InGaAs₂(001), and has no native oxide, interlayer, hydrogen or fixed charge. Both of the channel's faces end in Ga and In. The insulator has just enough extra anions to take the electrons of the faces' cut bonds. The channel is an unstrained, ordered cell of eight atoms, and not a random alloy. The insulator was melted and quenched between the faces by the learned potential PET-MAD, with every mass set to 25 u, under restraints that keep the channel whole, its back bonds free of anions, the anions apart and the film unpolarised. Then r²SCAN relaxed it for up to about eight steps at one k-point, with the channel's inner planes held, and lined up the two sides by the potentials at their atoms. The insulator's edges are medians over 6 cells of the glass alone, which PET-MAD quenched and r²SCAN relaxed. They are from PBE0 with 1/ε∞ of exact exchange, in one snapshot of PET-MAD's zero-point and 300 K vibrations. The channel's edges are HSE06's at r²SCAN's lattice, with the valence edge raised as spin–orbit coupling raises r²SCAN's. The code is our DFT code, but for the channel's lattice and spin–orbit shift and the glass's ε∞, which are VASP's.", "check_against_measurements": {"summary": "This method failed its check, against internal photoemission from one group on 12 channels and photoemission from seven groups on silicon. Between channels, a change in the insulator's conduction edge over the channel's valence edge was 0.68 eV off (root mean square), where 0.5 was allowed and predicting no change gives 0.70. A change of insulator was 0.69 eV off for electrons, against 0.64, and 0.87 for holes, against 0.92. Without silica, both were about twice as far off as predicting no change. Against internal photoemission, the conduction edges of insulators other than silica lay 0.5 eV too low on silicon, on average, and 0.5 eV too high on germanium. Barriers for holes were 0.7 eV too high on average, and Al₂O₃'s and HfO₂'s on silicon 0.9 to 2.3 eV too high. Nine of the alloy channels weren't compared, SiGe among them. The channel's gap, which the barrier for electrons subtracts, is unchecked, as are the density, the permittivity and the bonds.", "properties": {}}, "caveats": ["The potential feels no long-range field, and it sets where the ions near the interface end up, and so the interface's dipole. Melting eight pairs again in r²SCAN moved their mean barriers by up to 0.7 eV, and the standard errors leave that out.", "A stack has a gap if r²SCAN gives it over 0.3 eV at its one k-point. The others are averaged in, and the mean is unsound if they are the majority.", "By our own rule, a cell is partly crystallised if its cations' strongest Bragg peak is over half a perfect crystal's. Glassy ones have 0.15 to 0.4 of it, and some lie between.", "The hybrid's gaps of these glasses can miss those of real films by about 2 eV either way. Silica's is 9.9 eV against a measured 8.9 (Afanas'ev and Stesmans, 2000)."], "this_stack": {"electron_barrier_ev": 2.362, "hole_barrier_ev": 2.788, "r2scan_gap_at_one_k_point_ev": 1.509}, "mean_of_all_stacks": {"electron_barrier_ev": 2.428, "hole_barrier_ev": 2.721, "percent_with_a_gap": 100.0}, "partly_crystallised": false, "strongest_bragg_peak_of_the_cations": 0.231, "mean_atom_of_the_channel_faces": {"bonds_to_insulator_anions": 2.062, "bonds_to_insulator_cations": 0.25, "bonds_along_the_face": 0.0, "share_with_under_four_bonds": 0.0}, "largest_force_left_ev_angstrom": 0.069, "quench_ps": 14.1, "structure_from_learned_potential": {"lattice_angstrom": [[11.782, 0.0, 0.0], [0.0, 11.782, 0.0], [0.0, 0.0, 34.118]], "sites_fractional": [["Ga", 0.99, 0.9633, 0.4367], ["In", 0.2742, 0.2732, 0.4274], ["Ga", 0.99, 0.49, 0.4336], ["In", 0.2689, 0.7557, 0.4462], ["Ga", 0.4637, 0.9904, 0.4263], ["In", 0.7965, 0.2642, 0.4299], ["Ga", 0.5045, 0.4858, 0.4358], ["In", 0.7496, 0.7817, 0.4409], ["As", 0.1135, 0.3794, 0.3877], ["As", 0.3775, 0.1297, 0.3832], ["As", 0.116, 0.8511, 0.3945], ["As", 0.3912, 0.6262, 0.393], ["As", 0.6243, 0.3643, 0.3925], ["As", 0.9055, 0.1161, 0.3897], ["As", 0.6093, 0.8781, 0.3907], ["As", 0.8738, 0.6321, 0.3959], ["Ga", 0.0047, 0.25, 0.3446], ["In", 0.237, 0.9893, 0.347], ["Ga", 0.9949, 0.7445, 0.3478], ["In", 0.2556, 0.5076, 0.3466], ["Ga", 0.5047, 0.2526, 0.3445], ["In", 0.7513, 0.003, 0.3472], ["Ga", 0.4988, 0.7472, 0.3464], ["In", 0.7495, 0.5023, 0.3479], ["As", 0.1151, 0.125, 0.3021], ["As", 0.385, 0.375, 0.3021], ["As", 0.1151, 0.625, 0.3021], ["As", 0.385, 0.875, 0.3021], ["As", 0.6151, 0.125, 0.3021], ["As", 0.885, 0.375, 0.3021], ["As", 0.6151, 0.625, 0.3021], ["As", 0.885, 0.875, 0.3021], ["Ga", 0.0, 0.0, 0.259], ["In", 0.25, 0.25, 0.259], ["Ga", 0.0, 0.5, 0.259], ["In", 0.25, 0.75, 0.259], ["Ga", 0.5, 0.0, 0.259], ["In", 0.75, 0.25, 0.259], ["Ga", 0.5, 0.5, 0.259], ["In", 0.75, 0.75, 0.259], ["As", 0.1151, 0.375, 0.2158], ["As", 0.385, 0.125, 0.2158], ["As", 0.1151, 0.875, 0.2158], ["As", 0.385, 0.625, 0.2158], ["As", 0.6151, 0.375, 0.2158], ["As", 0.885, 0.125, 0.2158], ["As", 0.6151, 0.875, 0.2158], ["As", 0.885, 0.625, 0.2158], ["Ga", 0.0, 0.25, 0.1727], ["In", 0.25, 0.0, 0.1727], ["Ga", 0.0, 0.75, 0.1727], ["In", 0.25, 0.5, 0.1727], ["Ga", 0.5, 0.25, 0.1727], ["In", 0.75, 0.0, 0.1727], ["Ga", 0.5, 0.75, 0.1727], ["In", 0.75, 0.5, 0.1727], ["As", 0.1151, 0.125, 0.1295], ["As", 0.385, 0.375, 0.1295], ["As", 0.1151, 0.625, 0.1295], ["As", 0.385, 0.875, 0.1295], ["As", 0.6151, 0.125, 0.1295], ["As", 0.885, 0.375, 0.1295], ["As", 0.6151, 0.625, 0.1295], ["As", 0.885, 0.875, 0.1295], ["Ga", 0.9961, 0.0055, 0.0868], ["In", 0.2504, 0.2482, 0.0838], ["Ga", 0.0037, 0.4977, 0.0878], ["In", 0.2527, 0.748, 0.0848], ["Ga", 0.497, 0.0013, 0.0863], ["In", 0.7445, 0.2563, 0.0862], ["Ga", 0.4993, 0.5015, 0.0849], ["In", 0.7475, 0.7552, 0.0867], ["As", 0.111, 0.3769, 0.0417], ["As", 0.3814, 0.1152, 0.0388], ["As", 0.1231, 0.8907, 0.0448], ["As", 0.3844, 0.6179, 0.0391], ["As", 0.6174, 0.3851, 0.0397], ["As", 0.8784, 0.1299, 0.0441], ["As", 0.621, 0.8871, 0.0428], ["As", 0.8946, 0.6337, 0.0454], ["Ga", 0.9817, 0.2615, 0.9996], ["In", 0.2747, 0.9622, 0.9911], ["Ga", 0.0276, 0.7486, 0.0059], ["In", 0.2202, 0.5153, 0.9953], ["Ga", 0.5103, 0.2368, 0.0008], ["In", 0.7229, 0.0441, 0.9977], ["Ga", 0.5018, 0.7612, 0.0038], ["In", 0.7905, 0.4905, 0.0019], ["O", 0.8029, 0.4129, 0.6626], ["O", 0.813, 0.7707, 0.8834], ["O", 0.8917, 0.3913, 0.4609], ["Mg", 0.1909, 0.3276, 0.6972], ["O", 0.4842, 0.8528, 0.7015], ["Mg", 0.9617, 0.8679, 0.8598], ["Mg", 0.9972, 0.0849, 0.6942], ["Y", 0.9931, 0.0065, 0.9435], ["O", 0.483, 0.0637, 0.4738], ["O", 0.8867, 0.9334, 0.6439], ["Y", 0.3269, 0.7242, 0.5495], ["O", 0.2249, 0.4359, 0.651], ["O", 0.1958, 0.7931, 0.5057], ["Mg", 0.0896, 0.6633, 0.51], ["O", 0.7554, 0.1842, 0.4848], ["Mg", 0.5294, 0.6847, 0.6089], ["O", 0.3892, 0.7034, 0.8275], ["O", 0.3743, 0.7718, 0.6102], ["Mg", 0.552, 0.7026, 0.7069], ["Y", 0.2829, 0.0332, 0.7894], ["Y", 0.1254, 0.1627, 0.5161], ["O", 0.6771, 0.7484, 0.4953], ["O", 0.3263, 0.2161, 0.7896], ["O", 0.4096, 0.8577, 0.9746], ["O", 0.6623, 0.7539, 0.8031], ["Y", 0.8663, 0.04, 0.5145], ["O", 0.4449, 0.9295, 0.7816], ["Mg", 0.1213, 0.6554, 0.8369], ["Mg", 0.4949, 0.7654, 0.7903], ["Mg", 0.6935, 0.1778, 0.783], ["O", 0.9771, 0.9352, 0.7214], ["Y", 0.6181, 0.5065, 0.5444], ["Mg", 0.2357, 0.7858, 0.6391], ["O", 0.8573, 0.9124, 0.4613], ["O", 0.1958, 0.9067, 0.7586], ["Y", 0.7346, 0.981, 0.6149], ["O", 0.0539, 0.4581, 0.7056], ["O", 0.7563, 0.5072, 0.8277], ["Mg", 0.1125, 0.5607, 0.6677], ["O", 0.2026, 0.2949, 0.4832], ["O", 0.9827, 0.7562, 0.5368], ["O", 0.2297, 0.2586, 0.8823], ["Y", 0.3287, 0.5557, 0.79], ["O", 0.6537, 0.548, 0.6086], ["O", 0.3945, 0.3853, 0.4548], ["O", 0.573, 0.5329, 0.4809], ["O", 0.4922, 0.6148, 0.6622], ["Mg", 0.324, 0.3483, 0.926], ["Mg", 0.8228, 0.3921, 0.9231], ["O", 0.0566, 0.405, 0.8101], ["O", 0.1278, 0.8268, 0.5993], ["O", 0.343, 0.9123, 0.447], ["O", 0.5533, 0.8744, 0.8815], ["O", 0.8884, 0.1922, 0.6729], ["Mg", 0.2988, 0.8268, 0.8551], ["Mg", 0.3792, 0.5948, 0.8761], ["O", 0.1264, 0.8123, 0.8572], ["O", 0.002, 0.0261, 0.8801], ["O", 0.4789, 0.3887, 0.6999], ["Y", 0.7862, 0.7781, 0.9461], ["Mg", 0.6305, 0.2185, 0.5845], ["O", 0.4415, 0.291, 0.9573], ["O", 0.147, 0.6713, 0.9836], ["Y", 0.4851, 0.2067, 0.6737], ["O", 0.0994, 0.0866, 0.6443], ["O", 0.7822, 0.1602, 0.5992], ["O", 0.1713, 0.9371, 0.9423], ["O", 0.2772, 0.9137, 0.6728], ["O", 0.9221, 0.4084, 0.8784], ["Y", 0.8461, 0.3526, 0.5231], ["Y", 0.1139, 0.4261, 0.8815], ["O", 0.3264, 0.7333, 0.9043], ["Mg", 0.8829, 0.3763, 0.8169], ["O", 0.4519, 0.8447, 0.524], ["O", 0.9706, 0.7993, 0.9572], ["O", 0.8492, 0.7098, 0.6055], ["O", 0.0385, 0.168, 0.9634], ["Y", 0.8034, 0.7431, 0.5439], ["Y", 0.4536, 0.9253, 0.6412], ["O", 0.572, 0.0933, 0.5531], ["Y", 0.5948, 0.4534, 0.8524], ["O", 0.6554, 0.0251, 0.7986], ["O", 0.6833, 0.6077, 0.715], ["Mg", 0.0102, 0.7169, 0.5928], ["Mg", 0.947, 0.0888, 0.8241], ["O", 0.2394, 0.5285, 0.8466], ["Mg", 0.0349, 0.9509, 0.6183], ["O", 0.0378, 0.5731, 0.6188], ["Y", 0.2568, 0.4795, 0.4886], ["O", 0.6601, 0.3915, 0.9108], ["Y", 0.6239, 0.4767, 0.668], ["O", 0.9312, 0.6961, 0.7368], ["O", 0.7574, 0.9287, 0.551], ["Mg", 0.4693, 0.799, 0.924], ["Y", 0.8585, 0.824, 0.695], ["O", 0.2469, 0.0321, 0.5387], ["O", 0.0554, 0.6087, 0.8902], ["O", 0.6234, 0.1647, 0.9709], ["O", 0.5649, 0.1844, 0.7413], ["Y", 0.3536, 0.525, 0.6897], ["O", 0.4245, 0.4276, 0.8864], ["O", 0.5938, 0.0444, 0.6656], ["O", 0.1712, 0.6679, 0.7781], ["Mg", 0.7612, 0.2535, 0.6467], ["Y", 0.0387, 0.5453, 0.7624], ["O", 0.5888, 0.7112, 0.9594], ["O", 0.2245, 0.6742, 0.6832], ["O", 0.5949, 0.8544, 0.6044], ["Y", 0.5195, 0.012, 0.8436], ["Y", 0.0331, 0.83, 0.7712], ["O", 0.7864, 0.5692, 0.9428], ["O", 0.4265, 0.6618, 0.7452], ["O", 0.5693, 0.6158, 0.8813], ["Y", 0.1488, 0.7463, 0.9238], ["Mg", 0.2617, 0.1148, 0.5886], ["Y", 0.135, 0.4313, 0.591], ["Mg", 0.755, 0.895, 0.7896], ["O", 0.9498, 0.2063, 0.5307], ["Y", 0.8813, 0.5949, 0.8693], ["O", 0.3173, 0.9996, 0.8509], ["Mg", 0.2478, 0.0769, 0.6712], ["O", 0.8028, 0.5357, 0.5434], ["O", 0.3539, 0.6397, 0.4857], ["O", 0.9505, 0.3743, 0.5848], ["O", 0.3117, 0.2029, 0.7029], ["O", 0.957, 0.6565, 0.8146], ["O", 0.4902, 0.6328, 0.5545], ["O", 0.4668, 0.4117, 0.8032], ["O", 0.7248, 0.8802, 0.7326], ["O", 0.115, 0.117, 0.8138], ["Y", 0.9752, 0.1862, 0.5989], ["Mg", 0.5168, 0.6935, 0.4972], ["Mg", 0.4219, 0.3094, 0.7511], ["O", 0.6543, 0.3259, 0.5415], ["Y", 0.1457, 0.2722, 0.7802], ["O", 0.5266, 0.1884, 0.8679], ["Y", 0.3049, 0.803, 0.7238], ["O", 0.2078, 0.4531, 0.9394], ["Y", 0.8468, 0.5239, 0.6091], ["Mg", 0.361, 0.9659, 0.5015], ["O", 0.8775, 0.3578, 0.9756], ["Y", 0.9149, 0.3442, 0.7098], ["Mg", 0.6201, 0.5564, 0.932], ["Y", 0.7749, 0.6123, 0.7697], ["O", 0.3707, 0.0982, 0.6305], ["Y", 0.5773, 0.99, 0.7329], ["Y", 0.383, 0.2868, 0.8457], ["O", 0.9093, 0.9249, 0.8095], ["O", 0.1957, 0.5527, 0.5458], ["O", 0.0949, 0.5528, 0.468], ["O", 0.1594, 0.2437, 0.577], ["Y", 0.5783, 0.1929, 0.5004], ["O", 0.869, 0.4495, 0.7609], ["O", 0.0687, 0.2276, 0.7246], ["O", 0.0433, 0.0173, 0.4848], ["O", 0.6041, 0.2942, 0.6351], ["Mg", 0.6484, 0.752, 0.8606], ["Mg", 0.1672, 0.0909, 0.8703], ["O", 0.8417, 0.2157, 0.8052], ["Mg", 0.103, 0.9042, 0.5363], ["O", 0.2657, 0.4229, 0.7445], ["Mg", 0.583, 0.9206, 0.5472], ["Mg", 0.5701, 0.2517, 0.9215], ["O", 0.0023, 0.0187, 0.5665], ["O", 0.8049, 0.9596, 0.9532]]}, "structure_after_r2scan": {"lattice_angstrom": [[11.782, 0.0, 0.0], [0.0, 11.782, 0.0], [0.0, 0.0, 34.118]], "sites_fractional": [["Ga", 0.9872, 0.9648, 0.4357], ["In", 0.2771, 0.2741, 0.427], ["Ga", 0.9889, 0.4893, 0.4324], ["In", 0.2642, 0.7573, 0.4457], ["Ga", 0.4617, 0.9889, 0.4253], ["In", 0.7961, 0.2653, 0.4293], ["Ga", 0.5028, 0.491, 0.4334], ["In", 0.7492, 0.7789, 0.4433], ["As", 0.1132, 0.3766, 0.3875], ["As", 0.3775, 0.1298, 0.3824], ["As", 0.113, 0.8509, 0.3939], ["As", 0.3887, 0.63, 0.3918], ["As", 0.623, 0.3637, 0.3918], ["As", 0.9042, 0.1172, 0.3889], ["As", 0.6084, 0.8735, 0.3916], ["As", 0.873, 0.6332, 0.3959], ["Ga", 0.004, 0.2496, 0.3443], ["In", 0.236, 0.9885, 0.3473], ["Ga", 0.9937, 0.744, 0.3475], ["In", 0.2544, 0.5069, 0.3468], ["Ga", 0.5046, 0.2524, 0.3442], ["In", 0.7493, 0.0007, 0.348], ["Ga", 0.4984, 0.7471, 0.346], ["In", 0.7494, 0.5021, 0.3482], ["As", 0.1151, 0.125, 0.3021], ["As", 0.385, 0.375, 0.3021], ["As", 0.1151, 0.625, 0.3021], ["As", 0.385, 0.875, 0.3021], ["As", 0.6151, 0.125, 0.3021], ["As", 0.885, 0.375, 0.3021], ["As", 0.6151, 0.625, 0.3021], ["As", 0.885, 0.875, 0.3021], ["Ga", 0.0, 0.0, 0.259], ["In", 0.25, 0.25, 0.259], ["Ga", 0.0, 0.5, 0.259], ["In", 0.25, 0.75, 0.259], ["Ga", 0.5, 0.0, 0.259], ["In", 0.75, 0.25, 0.259], ["Ga", 0.5, 0.5, 0.259], ["In", 0.75, 0.75, 0.259], ["As", 0.1151, 0.375, 0.2158], ["As", 0.385, 0.125, 0.2158], ["As", 0.1151, 0.875, 0.2158], ["As", 0.385, 0.625, 0.2158], ["As", 0.6151, 0.375, 0.2158], ["As", 0.885, 0.125, 0.2158], ["As", 0.6151, 0.875, 0.2158], ["As", 0.885, 0.625, 0.2158], ["Ga", 0.0, 0.25, 0.1727], ["In", 0.25, 0.0, 0.1727], ["Ga", 0.0, 0.75, 0.1727], ["In", 0.25, 0.5, 0.1727], ["Ga", 0.5, 0.25, 0.1727], ["In", 0.75, 0.0, 0.1727], ["Ga", 0.5, 0.75, 0.1727], ["In", 0.75, 0.5, 0.1727], ["As", 0.1151, 0.125, 0.1295], ["As", 0.385, 0.375, 0.1295], ["As", 0.1151, 0.625, 0.1295], ["As", 0.385, 0.875, 0.1295], ["As", 0.6151, 0.125, 0.1295], ["As", 0.885, 0.375, 0.1295], ["As", 0.6151, 0.625, 0.1295], ["As", 0.885, 0.875, 0.1295], ["Ga", 0.9972, 0.0038, 0.0864], ["In", 0.2517, 0.2464, 0.0833], ["Ga", 0.0045, 0.4966, 0.0869], ["In", 0.2539, 0.7462, 0.0843], ["Ga", 0.4972, 0.0006, 0.0856], ["In", 0.745, 0.2553, 0.0856], ["Ga", 0.5005, 0.5, 0.0842], ["In", 0.7487, 0.7536, 0.0862], ["As", 0.1099, 0.3724, 0.0407], ["As", 0.38, 0.1111, 0.0377], ["As", 0.1221, 0.8871, 0.0437], ["As", 0.3848, 0.6156, 0.0379], ["As", 0.617, 0.3817, 0.038], ["As", 0.8776, 0.1258, 0.0437], ["As", 0.621, 0.8846, 0.0422], ["As", 0.8936, 0.6305, 0.0441], ["Ga", 0.9798, 0.2553, 0.9983], ["In", 0.2732, 0.9553, 0.9894], ["Ga", 0.027, 0.744, 0.0044], ["In", 0.2198, 0.5106, 0.9942], ["Ga", 0.5104, 0.2308, 0.9991], ["In", 0.7232, 0.0385, 0.9963], ["Ga", 0.503, 0.7589, 0.0023], ["In", 0.7906, 0.4861, 0.0003], ["O", 0.8021, 0.411, 0.661], ["O", 0.8119, 0.7654, 0.8814], ["O", 0.89, 0.3923, 0.4601], ["Mg", 0.1914, 0.3225, 0.6954], ["O", 0.4868, 0.8475, 0.6994], ["Mg", 0.9625, 0.863, 0.8577], ["Mg", 0.9927, 0.0735, 0.6876], ["Y", 0.9924, 0.0001, 0.9421], ["O", 0.483, 0.0636, 0.4722], ["O", 0.8871, 0.9469, 0.6433], ["Y", 0.3237, 0.7245, 0.5481], ["O", 0.2256, 0.4313, 0.6492], ["O", 0.1895, 0.7907, 0.5043], ["Mg", 0.083, 0.6622, 0.5092], ["O", 0.7552, 0.1843, 0.4835], ["Mg", 0.5265, 0.6811, 0.6071], ["O", 0.3877, 0.6971, 0.8257], ["O", 0.3735, 0.7698, 0.6086], ["Mg", 0.5503, 0.6964, 0.705], ["Y", 0.2818, 0.0273, 0.7881], ["Y", 0.1264, 0.1628, 0.5151], ["O", 0.6766, 0.7482, 0.4982], ["O", 0.3249, 0.2102, 0.7879], ["O", 0.4104, 0.8544, 0.9731], ["O", 0.6617, 0.7479, 0.8008], ["Y", 0.8655, 0.041, 0.5137], ["O", 0.4438, 0.9231, 0.7791], ["Mg", 0.1189, 0.6509, 0.8347], ["Mg", 0.4943, 0.7596, 0.7889], ["Mg", 0.6926, 0.1711, 0.7815], ["O", 0.9824, 0.9243, 0.7162], ["Y", 0.6216, 0.5125, 0.5407], ["Mg", 0.2356, 0.783, 0.6384], ["O", 0.855, 0.9135, 0.4603], ["O", 0.1953, 0.9011, 0.7576], ["Y", 0.7316, 0.9862, 0.614], ["O", 0.0533, 0.4516, 0.7036], ["O", 0.7544, 0.4998, 0.8252], ["Mg", 0.1131, 0.5554, 0.6664], ["O", 0.2084, 0.2947, 0.4833], ["O", 0.9759, 0.7531, 0.5373], ["O", 0.2271, 0.2546, 0.8804], ["Y", 0.3268, 0.55, 0.7883], ["O", 0.6555, 0.5507, 0.6061], ["O", 0.393, 0.3911, 0.4523], ["O", 0.574, 0.5402, 0.4775], ["O", 0.4902, 0.6098, 0.6601], ["Mg", 0.3229, 0.3441, 0.9247], ["Mg", 0.8224, 0.387, 0.9216], ["O", 0.0554, 0.3978, 0.8072], ["O", 0.129, 0.824, 0.598], ["O", 0.3396, 0.9136, 0.4461], ["O", 0.5489, 0.8677, 0.8787], ["O", 0.8978, 0.1944, 0.6652], ["Mg", 0.2987, 0.8207, 0.8543], ["Mg", 0.377, 0.5882, 0.8745], ["O", 0.1264, 0.8063, 0.8559], ["O", 0.0, 0.0208, 0.8783], ["O", 0.479, 0.384, 0.6977], ["Y", 0.7864, 0.7716, 0.9444], ["Mg", 0.6268, 0.221, 0.5816], ["O", 0.4403, 0.2836, 0.9555], ["O", 0.1462, 0.6658, 0.9825], ["Y", 0.486, 0.2023, 0.6721], ["O", 0.108, 0.0804, 0.6394], ["O", 0.7793, 0.1627, 0.5949], ["O", 0.1708, 0.9295, 0.9405], ["O", 0.2795, 0.9091, 0.6723], ["O", 0.9207, 0.4025, 0.8763], ["Y", 0.8457, 0.3524, 0.5228], ["Y", 0.1118, 0.4219, 0.88], ["O", 0.3257, 0.7259, 0.9031], ["Mg", 0.8818, 0.3698, 0.8145], ["O", 0.4496, 0.8453, 0.5224], ["O", 0.9706, 0.7929, 0.9554], ["O", 0.8557, 0.7134, 0.6107], ["O", 0.0368, 0.1617, 0.9621], ["Y", 0.7986, 0.7464, 0.5485], ["Y", 0.4537, 0.9214, 0.6396], ["O", 0.57, 0.0948, 0.5504], ["Y", 0.5937, 0.4463, 0.8509], ["O", 0.6549, 0.0182, 0.7969], ["O", 0.6817, 0.6021, 0.7126], ["Mg", 0.0139, 0.7125, 0.5922], ["Mg", 0.9466, 0.0822, 0.822], ["O", 0.2368, 0.5228, 0.8445], ["Mg", 0.0326, 0.9471, 0.6152], ["O", 0.0396, 0.5683, 0.6172], ["Y", 0.2553, 0.4821, 0.4869], ["O", 0.6599, 0.3854, 0.909], ["Y", 0.6224, 0.4739, 0.6655], ["O", 0.9292, 0.6898, 0.7335], ["O", 0.7577, 0.9312, 0.5506], ["Mg", 0.4685, 0.7932, 0.9226], ["Y", 0.8588, 0.8163, 0.6903], ["O", 0.2433, 0.0287, 0.5383], ["O", 0.0524, 0.6036, 0.8878], ["O", 0.623, 0.1582, 0.9691], ["O", 0.569, 0.1784, 0.7385], ["Y", 0.3534, 0.5205, 0.6887], ["O", 0.4233, 0.4221, 0.8848], ["O", 0.595, 0.0405, 0.6634], ["O", 0.1699, 0.6623, 0.7756], ["Mg", 0.7634, 0.2559, 0.6426], ["Y", 0.0371, 0.5392, 0.7606], ["O", 0.589, 0.7073, 0.9579], ["O", 0.2244, 0.6694, 0.6817], ["O", 0.5968, 0.8516, 0.602], ["Y", 0.5179, 0.0076, 0.8419], ["Y", 0.0318, 0.824, 0.7675], ["O", 0.7869, 0.5639, 0.9408], ["O", 0.4257, 0.6555, 0.7434], ["O", 0.5712, 0.6096, 0.8795], ["Y", 0.1475, 0.7383, 0.9225], ["Mg", 0.2466, 0.1057, 0.5911], ["Y", 0.1358, 0.4281, 0.5894], ["Mg", 0.7553, 0.8886, 0.7876], ["O", 0.9509, 0.2071, 0.5285], ["Y", 0.8782, 0.5889, 0.867], ["O", 0.3178, 0.994, 0.8493], ["Mg", 0.249, 0.0716, 0.6713], ["O", 0.807, 0.5377, 0.5435], ["O", 0.3515, 0.642, 0.484], ["O", 0.949, 0.3731, 0.5835], ["O", 0.3133, 0.1987, 0.7019], ["O", 0.9547, 0.6486, 0.8118], ["O", 0.4856, 0.6291, 0.5525], ["O", 0.4642, 0.4075, 0.8016], ["O", 0.7301, 0.8771, 0.7298], ["O", 0.1142, 0.1101, 0.8119], ["Y", 0.9744, 0.1852, 0.5973], ["Mg", 0.5134, 0.6968, 0.4958], ["Mg", 0.4192, 0.3048, 0.7491], ["O", 0.65, 0.3306, 0.5388], ["Y", 0.1435, 0.2637, 0.7778], ["O", 0.5262, 0.1854, 0.8652], ["Y", 0.3056, 0.7985, 0.7231], ["O", 0.2087, 0.4528, 0.9373], ["Y", 0.8483, 0.5229, 0.609], ["Mg", 0.3608, 0.9692, 0.5007], ["O", 0.8774, 0.3531, 0.9742], ["Y", 0.9155, 0.3376, 0.7078], ["Mg", 0.6205, 0.5514, 0.9306], ["Y", 0.7745, 0.6064, 0.7672], ["O", 0.37, 0.0935, 0.6294], ["Y", 0.5799, 0.9836, 0.7308], ["Y", 0.3801, 0.2831, 0.844], ["O", 0.9105, 0.9184, 0.8066], ["O", 0.1919, 0.5522, 0.5441], ["O", 0.0928, 0.5544, 0.4663], ["O", 0.1566, 0.2417, 0.5758], ["Y", 0.578, 0.1939, 0.4979], ["O", 0.868, 0.4436, 0.7583], ["O", 0.0679, 0.22, 0.7215], ["O", 0.0426, 0.0175, 0.4834], ["O", 0.6035, 0.2919, 0.633], ["Mg", 0.6473, 0.7468, 0.8586], ["Mg", 0.1658, 0.0866, 0.8687], ["O", 0.843, 0.2085, 0.8017], ["Mg", 0.1022, 0.9066, 0.5336], ["O", 0.266, 0.4178, 0.7422], ["Mg", 0.5823, 0.9211, 0.5453], ["Mg", 0.5694, 0.2461, 0.9199], ["O", 0.0011, 0.0176, 0.5642], ["O", 0.8048, 0.9538, 0.9519]]}, "definitions": "The barrier for holes is the channel's valence edge less the insulator's, and that for electrons is the insulator's conduction edge less the channel's. By our own rule, the glass's valence edge passes over one filled level for every 20 anions, which in oxides usually puts it 0.2 to 0.7 eV under the highest, and with nitrogen can put it further. Its conduction edge passes over up to as many empty levels that are spread over fewer than ten atoms.", "run_times": ["r²SCAN and HSE06 on the channel's crystal in our DFT code (8 atoms): 279 s on 16 vCPUs (AMD EPYC).", "melt, quench and vibrations of the glass with PET-MAD, 6 runs (108 atoms): 1,428 to 1,977 s each on 4 vCPUs (AMD EPYC).", "r²SCAN relaxation of the glass in our DFT code, 6 runs (108 atoms): 84 to 479 s each on 16 vCPUs (AMD EPYC, Intel Xeon).", "levels of the glass in our DFT code, once with HSE06 and twice with dielectric-dependent PBE0, 6 runs (108 atoms): 195 to 563 s each on 16 vCPUs (AMD EPYC, Intel Xeon).", "melt and quench of the insulator on the channel with PET-MAD, 10 runs (253 atoms): 1,013 to 1,316 s each on 16 vCPUs (AMD EPYC).", "r²SCAN relaxation of the stack in our DFT code, 10 runs (253 atoms): 282 to 669 s each on 16 vCPUs (AMD EPYC, Intel Xeon)."]}